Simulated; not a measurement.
{"series": "The ions of B(NH2)X2, in the gas", "what_changes": "the ligand X", "about": "These values are gathered from the members' own records, and the series may have further members that aren't given here. A pair of members is compared in the methods that have both. The methods disagree on it if two put it in opposite orders, each by more than any stated margin, and it's otherwise too close to tell if one is within that margin. Signs are counted likewise. A percentage is null where the mean size is within the margin. Agreement between methods doesn't show that they're right.", "quantities": [{"quantity": "the vertical ionisation energy, in eV", "methods_and_checks": ["Single points in PySCF, in a triple-zeta basis with diffuse functions (quadruple zeta for CCSD(T)), on ωB97X-D3(BJ) structures, with a shared spin–orbit shift and, unless the value is vertical, zero-point energy. A member may never have been made. The check that follows covers only the members that are marked as within it. On 58 measured vertical ionisation energies of main-group molecules (all closed-shell, and mostly halides, hydrides and organics), ωB97M-V is off by a mean of 0.14 eV (1.3%), which passes the limit of 3% that was set beforehand, as do its trends."], "members": [{"member": "BH2(NH2) (X = H)", "note": "It's within the check.", "ωB97M-V": 11.37, "PBE0-D3(BJ)": 11.28, "r²SCAN-D4": 11.26, "B2GP-PLYP-D3(BJ)": 11.28, "CCSD(T)": 11.37}, {"member": "BMe2(NH2) (X = Me)", "note": "It's within the check.", "ωB97M-V": 10.52, "PBE0-D3(BJ)": 10.33, "r²SCAN-D4": 10.16, "B2GP-PLYP-D3(BJ)": 10.49, "CCSD(T)": 10.6}, {"member": "BF2(NH2) (X = F)", "note": "It's within the check.", "ωB97M-V": 11.49, "PBE0-D3(BJ)": 11.4, "r²SCAN-D4": 11.26, "B2GP-PLYP-D3(BJ)": 11.48, "CCSD(T)": 11.56}, {"member": "BCl2(NH2) (X = Cl)", "note": "It's within the check.", "ωB97M-V": 10.98, "PBE0-D3(BJ)": 10.74, "r²SCAN-D4": 10.56, "B2GP-PLYP-D3(BJ)": 10.99, "CCSD(T)": 11.09}, {"member": "B(NH2)(NHtBu)2 (X = NHtBu, tert-butylamido)", "note": "It's within the check.", "ωB97M-V": 7.97, "PBE0-D3(BJ)": 7.64, "r²SCAN-D4": 7.44, "B2GP-PLYP-D3(BJ)": 7.9}], "agreement": {"margin": 0.05, "all methods": {"on_each_member's_sign": {"agree": 5, "disagree": 0}, "on_each_pair's_order": {"agree": 9, "disagree": 0, "too_close_to_tell": 1}}, "PBE0-D3(BJ) against ωB97M-V": {"on_each_member's_sign": {"agree": 5, "disagree": 0}, "on_each_pair's_order": {"agree": 10, "disagree": 0}, "mean_difference": -0.188, "mean_absolute_difference_as_percent_of_the_mean_size": 1.8, "mean_absolute_difference_in_changes_between_members_as_percent_of_their_mean_size": 8.0}, "r²SCAN-D4 against ωB97M-V": {"on_each_member's_sign": {"agree": 5, "disagree": 0}, "on_each_pair's_order": {"agree": 9, "disagree": 0, "too_close_to_tell": 1}, "mean_difference": -0.33, "mean_absolute_difference_as_percent_of_the_mean_size": 3.2, "mean_absolute_difference_in_changes_between_members_as_percent_of_their_mean_size": 13.1}, "B2GP-PLYP-D3(BJ) against ωB97M-V": {"on_each_member's_sign": {"agree": 5, "disagree": 0}, "on_each_pair's_order": {"agree": 10, "disagree": 0}, "mean_difference": -0.038, "mean_absolute_difference_as_percent_of_the_mean_size": 0.4, "mean_absolute_difference_in_changes_between_members_as_percent_of_their_mean_size": 3.3}, "CCSD(T) against ωB97M-V": {"on_each_member's_sign": {"agree": 4, "disagree": 0}, "on_each_pair's_order": {"agree": 6, "disagree": 0}, "mean_difference": 0.065, "mean_absolute_difference_as_percent_of_the_mean_size": 0.6, "mean_absolute_difference_in_changes_between_members_as_percent_of_their_mean_size": 10.3}}}, {"quantity": "the adiabatic ionisation energy, in eV", "methods_and_checks": ["Single points in PySCF, in a triple-zeta basis with diffuse functions (quadruple zeta for CCSD(T)), on ωB97X-D3(BJ) structures, with a shared spin–orbit shift and, unless the value is vertical, zero-point energy. A member may never have been made. Each ion has the lowest form that any start reached. Other isomers weren't searched for, and may lie lower. The check that follows covers only the members that are marked as within it. On 34 measured adiabatic ionisation energies of main-group molecules (mostly small hydrides, halides and alkyls, and none of Ga, In, Sn or Zn), ωB97M-V is off by a mean of 0.16 eV (1.6%), which passes the limit of 3% that was set beforehand, as do its trends."], "members": [{"member": "BH2(NH2) (X = H)", "ωB97M-V": 10.43, "PBE0-D3(BJ)": 10.3, "r²SCAN-D4": 10.18, "B2GP-PLYP-D3(BJ)": 10.43, "CCSD(T)": 10.54}, {"member": "BMe2(NH2) (X = Me)", "ωB97M-V": 9.65, "PBE0-D3(BJ)": 9.46, "r²SCAN-D4": 9.32, "B2GP-PLYP-D3(BJ)": 9.67, "CCSD(T)": 9.78}, {"member": "BF2(NH2) (X = F)", "ωB97M-V": 10.94, "PBE0-D3(BJ)": 10.85, "r²SCAN-D4": 10.76, "B2GP-PLYP-D3(BJ)": 10.91, "CCSD(T)": 10.96}, {"member": "BCl2(NH2) (X = Cl)", "ωB97M-V": 10.58, "PBE0-D3(BJ)": 10.41, "r²SCAN-D4": 10.26, "B2GP-PLYP-D3(BJ)": 10.56, "CCSD(T)": 10.64}, {"member": "B(NH2)(NHtBu)2 (X = NHtBu, tert-butylamido)", "ωB97M-V": 7.73, "PBE0-D3(BJ)": 7.41, "r²SCAN-D4": 7.22, "B2GP-PLYP-D3(BJ)": 7.64}], "agreement": {"margin": 0.05, "all methods": {"on_each_member's_sign": {"agree": 5, "disagree": 0}, "on_each_pair's_order": {"agree": 10, "disagree": 0}}, "PBE0-D3(BJ) against ωB97M-V": {"on_each_member's_sign": {"agree": 5, "disagree": 0}, "on_each_pair's_order": {"agree": 10, "disagree": 0}, "mean_difference": -0.18, "mean_absolute_difference_as_percent_of_the_mean_size": 1.8, "mean_absolute_difference_in_changes_between_members_as_percent_of_their_mean_size": 7.1}, "r²SCAN-D4 against ωB97M-V": {"on_each_member's_sign": {"agree": 5, "disagree": 0}, "on_each_pair's_order": {"agree": 10, "disagree": 0}, "mean_difference": -0.318, "mean_absolute_difference_as_percent_of_the_mean_size": 3.2, "mean_absolute_difference_in_changes_between_members_as_percent_of_their_mean_size": 10.1}, "B2GP-PLYP-D3(BJ) against ωB97M-V": {"on_each_member's_sign": {"agree": 5, "disagree": 0}, "on_each_pair's_order": {"agree": 10, "disagree": 0}, "mean_difference": -0.024, "mean_absolute_difference_as_percent_of_the_mean_size": 0.3, "mean_absolute_difference_in_changes_between_members_as_percent_of_their_mean_size": 3.4}, "CCSD(T) against ωB97M-V": {"on_each_member's_sign": {"agree": 4, "disagree": 0}, "on_each_pair's_order": {"agree": 6, "disagree": 0}, "mean_difference": 0.08, "mean_absolute_difference_as_percent_of_the_mean_size": 0.8, "mean_absolute_difference_in_changes_between_members_as_percent_of_their_mean_size": 9.5}}}, {"quantity": "the peak of the total cross section for ionisation by electrons, in Å²", "methods_and_checks": ["The binary-encounter-Bethe (BEB) model, on PySCF's Hartree–Fock orbitals with its threshold moved to DFT's ionisation energy, or on G₀W₀'s levels from ωB97X-D3(BJ). Both have core potentials beyond Ne. On 13 measured peak cross sections of main-group molecules (etchants, CO2 and halides of Si, Ga, Ge and Sn), BEB on Hartree–Fock's levels is off by a mean of 1.54 Å² (20.6%), and it misses the limits that were set beforehand (20% in values, 50% in their differences, and 85% of those with the right sign). On those 13, BEB on G₀W₀'s levels is off by 22.7%, and misses the limits too. On 7 more (alcohols, oxides of nitrogen and C2H2), which are too few to judge, the two are off by 12.5% and 20.6%, or 16.1% and 19.5% with a rough value for SiMe4."], "members": [{"member": "BH2(NH2) (X = H)", "BEB on Hartree–Fock's levels": 5.07, "BEB on G₀W₀'s levels": 5.37}, {"member": "BMe2(NH2) (X = Me)", "BEB on Hartree–Fock's levels": 10.2, "BEB on G₀W₀'s levels": 11.2}, {"member": "BF2(NH2) (X = F)", "BEB on Hartree–Fock's levels": 5.56, "BEB on G₀W₀'s levels": 6.28}, {"member": "BCl2(NH2) (X = Cl)", "BEB on Hartree–Fock's levels": 10.1, "BEB on G₀W₀'s levels": 11.1}, {"member": "B(NH2)(NHtBu)2 (X = NHtBu, tert-butylamido)", "BEB on Hartree–Fock's levels": 29.7, "BEB on G₀W₀'s levels": 33.7}], "agreement": {"BEB on G₀W₀'s levels against BEB on Hartree–Fock's levels": {"on_each_member's_sign": {"agree": 5, "disagree": 0}, "on_each_pair's_order": {"agree": 10, "disagree": 0}, "mean_difference": 1.4, "mean_absolute_difference_as_percent_of_the_mean_size": 11.6, "mean_absolute_difference_in_changes_between_members_as_percent_of_their_mean_size": 14.2}}}, {"quantity": "the mean static electronic polarisability, in Å³", "methods_and_checks": ["ωB97M-V without its VV10 term, in PySCF, with all electrons in x2c-TZVPPall and diffuse functions. The polarisability is the electronic part alone, from the dipole in small static fields. The check that follows covers only the members that are marked as within it. On 16 measured polarisabilities (of hydrides, halides, three metallocenes and OsO4), ωB97M-V is off by a mean of 0.31 Å³ (3.6%), which passes the limit of 6% that was set beforehand, as do its trends."], "members": [{"member": "BH2(NH2) (X = H)", "ωB97M-V": 3.96}, {"member": "BMe2(NH2) (X = Me)", "ωB97M-V": 7.52}, {"member": "BF2(NH2) (X = F)", "ωB97M-V": 3.68}, {"member": "BCl2(NH2) (X = Cl)", "ωB97M-V": 7.66}, {"member": "B(NH2)(NHtBu)2 (X = NHtBu, tert-butylamido)", "ωB97M-V": 20.9}]}]}